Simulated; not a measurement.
{"material": "amorphous SiO₂/largely crystalline HfO₂ with an oxide layer of 50% Ba and 50% La", "family": "dipole layers between amorphous silica and largely crystalline hafnia", "design": {"dopant": "Ba", "codopant": "La", "share": 50}, "added_cations_1e14_per_cm2": {"Ba": 3.63, "La": 3.63}, "method": "Learned potentials made this structure. NEP89 quenched the two films, and PET-MAD relaxed them, and then, with every mass set to 25 u, melted the middle of the stack at 5000 K, held it at 3200 K for 4.5 ps, cooled it to 1400 K in 9 ps and then to 100 K, and relaxed it. r²SCAN at 500 eV (PAW, Γ point, dipole correction) then relaxed it for up to 12 steps, towards 0.12 eV/Å. Atoms tagged 0 stayed where the potentials put them, and those tagged 2 moved as one body. The undoped stacks' and crystalline oxides' values were calculated beforehand in the DFT code, with the same PAW files. A threshold shift is the vacuum step of a blank, which is the same stack with a layer of HfO₂, less this stack's.", "check_against_measurements": "This method missed its check: for six elements, differences between mean shifts were 0.32 V off, where 0.25 was allowed and predicting no change gives 0.44. That supports a large change's direction, and not its size. The other quantities are unchecked. No measured shift was compared for Ba.", "limits": "There is no silicon channel, gate metal or fixed charge, and the layer was put at the interface by hand. The potentials have no explicit long-range electrostatics. PET-MAD's energies favour large dipoles more than r²SCAN's do, so it probably exaggerates differences between layers. The slab's free faces can set its gap. The melt's height is fixed by an assumed volume for each oxide, which the added thickness mostly repeats.", "note": "This is one small glass. Its step scatters from glass to glass by 0.6 to 1.2 V, depending on the layer, so only the mean of many is a prediction. A state's shares are as the DFT code divides it among the atoms, and another division would give other shares.", "zero_of_the_shifts": "The blank only adds HfO₂ to HfO₂, which should shift nothing, yet its vacuum step lies 0.26 ± 0.05 V from that of the stack with no layer, for an unknown cause. So the zero of these shifts is unsure by about that much, and those from the blank were mostly more negative than the measured ones.", "threshold_shift_of_all_cells_V": {"mean": -1.017, "standard_error": 0.071, "cells": 128, "mean_from_the_stack_with_no_layer": -0.752}, "r2SCAN": {"vacuum_step_hafnia_less_silica_eV": 0.216, "slab_gap_eV": 4.004, "highest_filled_state_shares": {"O": 0.96, "Si": 0.0, "Hf": 0.04, "Ba": 0.0, "La": 0.0}, "lowest_empty_state_shares": {"O": 0.67, "Si": 0.24, "Hf": 0.03, "Ba": 0.04, "La": 0.02}, "threshold_shift_V": -1.843, "largest_force_left_eV_per_angstrom": 0.444, "dopants": {"Ba": {"effective_coordination_number": 5.8, "oxygen_bond_angstrom": 2.764, "share_of_its_oxygens_on_Si": 0.42, "share_of_its_oxygens_on_Hf": 0.71}, "La": {"effective_coordination_number": 5.42, "oxygen_bond_angstrom": 2.43, "share_of_its_oxygens_on_Si": 0.43, "share_of_its_oxygens_on_Hf": 0.71}}, "Si_O_Si_bridges": 40, "oxygens_on_one_Si": 16, "O_O_bonds": 0}, "structure_from_the_learned_potentials": {"cell_angstrom": [10.5, 10.5, 30.0], "elements": "O O O Si O Si Si Si O O O O O O Si O Si Si O O O O O O Si O Si O O Si Si Si O Si O O O Si Si O O O O O O O O Si O O O Si O Si O O O O O O Si O Si O Si O Si O Si O Si O O O O O O O Hf O O O O O O Hf Hf Hf O Hf O Hf O O Hf O O O O O O O O O O Hf O O Hf O O O O Hf O Hf Hf O O O O Hf O Hf O O Hf O O O Hf Hf O O Hf Hf Hf Hf O Hf Hf O O Hf O Ba O O O La La O La O Ba O Ba O O Ba La O", "tags": "101000111111111001111000110001010101111100111011101011100000001001110000112112112122122211111222121211211222112211112222212112211111212222212221111111111111111111", "positions_angstrom": [[6.143, 7.524, 11.683], [4.009, 0.845, 6.01], [0.936, 9.416, 14.632], [4.506, 9.771, 6.125], [3.148, 3.468, 6.477], [2.521, 4.906, 7.074], [3.286, 4.984, 10.03], [9.354, 2.948, 9.493], [9.299, 7.733, 14.992], [9.783, 5.764, 11.189], [0.455, 0.676, 16.993], [1.787, 4.326, 16.944], [3.529, 1.265, 17.143], [10.125, 6.481, 18.06], [0.946, 2.919, 13.767], [4.399, 2.02, 8.37], [7.486, 9.611, 6.316], [3.968, 1.944, 9.985], [1.615, 2.182, 12.446], [2.604, 1.05, 10.397], [5.779, 10.044, 12.746], [7.993, 0.663, 6.175], [10.472, 0.589, 6.559], [8.596, 8.468, 5.902], [9.852, 9.192, 14.482], [7.198, 5.564, 10.369], [9.773, 7.464, 6.458], [3.448, 8.718, 5.414], [9.188, 4.302, 8.587], [1.134, 1.556, 11.034], [3.411, 1.947, 7.072], [8.364, 4.948, 11.346], [0.634, 7.739, 5.568], [9.137, 10.094, 11.526], [2.069, 1.305, 7.73], [8.826, 1.974, 16.741], [1.894, 5.45, 10.683], [6.168, 0.216, 11.35], [0.759, 6.463, 11.314], [9.073, 8.929, 10.376], [2.666, 6.396, 6.366], [0.243, 10.16, 8.955], [5.771, 9.815, 10.05], [1.417, 2.052, 15.109], [7.799, 0.499, 11.335], [9.349, 5.873, 6.385], [5.21, 1.546, 10.982], [3.202, 5.046, 16.824], [0.886, 7.798, 10.313], [8.902, 1.745, 8.453], [3.546, 3.44, 10.468], [9.834, 4.478, 7.098], [4.531, 5.754, 10.736], [9.347, 0.422, 16.83], [0.367, 2.558, 10.008], [1.863, 9.152, 7.254], [10.144, 7.732, 8.034], [6.03, 9.548, 5.543], [9.42, 3.087, 6.293], [0.948, 4.583, 7.247], [9.185, 1.55, 6.853], [3.348, 5.159, 8.431], [5.934, 6.584, 10.434], [7.209, 9.273, 7.879], [2.166, 7.961, 6.139], [9.127, 9.333, 12.976], [10.329, 8.622, 9.382], [8.533, 3.39, 10.823], [1.078, 0.036, 7.615], [4.611, 9.432, 7.722], [5.838, 8.989, 8.677], [5.655, 7.423, 9.065], [0.237, 2.761, 18.796], [7.888, 8.162, 19.784], [1.634, 4.354, 24.534], [6.112, 8.359, 16.045], [5.686, 4.682, 20.874], [4.073, 0.845, 24.584], [2.256, 0.264, 16.043], [5.906, 2.669, 18.177], [1.669, 2.608, 22.577], [7.971, 0.256, 20.34], [1.633, 0.854, 24.53], [6.886, 7.849, 24.535], [0.117, 0.813, 20.927], [5.511, 4.348, 23.061], [0.263, 4.351, 23.059], [8.179, 6.097, 24.159], [8.734, 5.355, 20.325], [9.564, 9.592, 20.207], [5.294, 10.054, 18.667], [0.047, 6.139, 19.929], [4.35, 4.283, 15.937], [4.076, 4.347, 24.585], [5.51, 0.846, 23.062], [9.324, 0.85, 24.586], [1.701, 4.344, 13.89], [1.671, 9.599, 22.576], [8.989, 10.294, 15.34], [9.327, 4.349, 24.584], [9.838, 2.928, 13.647], [10.336, 7.842, 20.981], [9.642, 2.602, 22.769], [3.237, 2.989, 19.824], [2.752, 9.053, 17.201], [8.177, 9.597, 24.16], [9.647, 9.602, 22.771], [4.394, 2.597, 22.771], [6.337, 9.632, 20.311], [0.884, 4.377, 20.795], [6.921, 6.1, 22.575], [9.645, 6.1, 22.765], [0.475, 9.283, 18.866], [0.29, 2.911, 16.84], [6.697, 5.921, 18.461], [6.966, 6.253, 20.452], [8.176, 2.599, 24.161], [4.396, 9.596, 22.768], [6.922, 9.594, 22.578], [6.886, 4.351, 24.531], [1.635, 7.848, 24.528], [4.362, 1.393, 19.107], [1.672, 6.096, 22.572], [8.189, 3.821, 14.576], [8.669, 9.923, 17.877], [4.396, 6.097, 22.768], [0.26, 0.853, 23.061], [9.817, 4.366, 15.859], [2.624, 0.458, 19.75], [5.394, 0.892, 20.879], [2.3, 9.015, 19.132], [1.409, 2.314, 20.323], [9.327, 7.847, 24.581], [5.544, 7.778, 20.919], [0.263, 7.848, 23.056], [5.514, 7.846, 23.061], [2.927, 6.096, 24.157], [2.926, 2.598, 24.16], [4.076, 7.846, 24.585], [4.17, 8.135, 15.816], [2.927, 9.596, 24.159], [6.919, 2.597, 22.578], [6.883, 0.848, 24.531], [5.905, 4.472, 17.321], [1.137, 6.955, 12.782], [4.503, 4.17, 13.419], [2.155, 7.067, 19.689], [7.874, 5.015, 12.906], [3.703, 9.879, 14.917], [6.805, 7.959, 13.704], [0.727, 6.114, 15.089], [2.898, 6.498, 16.133], [3.395, 5.294, 20.499], [4.512, 7.36, 14.035], [7.966, 2.733, 20.184], [7.166, 5.087, 15.876], [6.089, 0.776, 16.049], [4.105, 5.274, 18.158], [6.612, 2.719, 14.478], [3.085, 8.94, 12.528], [8.196, 7.495, 17.377], [0.076, 0.373, 11.46]]}, "structure_after_r2SCAN": {"cell_angstrom": [10.5, 10.5, 30.0], "elements": "O O O Si O Si Si Si O O O O O O Si O Si Si O O O O O O Si O Si O O Si Si Si O Si O O O Si Si O O O O O O O O Si O O O Si O Si O O O O O O Si O Si O Si O Si O Si O Si O O O O O O O Hf O O O O O O Hf Hf Hf O Hf O Hf O O Hf O O O O O O O O O O Hf O O Hf O O O O Hf O Hf Hf O O O O Hf O Hf O O Hf O O O Hf Hf O O Hf Hf Hf Hf O Hf Hf O O Hf O Ba O O O La La O La O Ba O Ba O O Ba La O", "tags": "101000111111111001111000110001010101111100111011101011100000001001110000112112112122122211111222121211211222112211112222212112211111212222212221111111111111111111", "positions_angstrom": [[6.052, 7.485, 11.714], [4.009, 0.845, 6.01], [0.806, 9.704, 14.438], [4.506, 9.771, 6.125], [3.148, 3.468, 6.477], [2.521, 4.906, 7.074], [3.321, 4.999, 10.029], [9.324, 2.964, 9.495], [9.132, 8.155, 15.033], [9.88, 5.739, 11.173], [0.08, 1.046, 16.752], [1.575, 4.676, 16.861], [3.204, 1.644, 17.035], [9.878, 6.866, 17.966], [0.8, 3.193, 13.631], [4.399, 2.02, 8.37], [7.486, 9.611, 6.316], [3.91, 1.964, 9.974], [1.508, 2.319, 12.403], [2.55, 1.062, 10.411], [5.757, 10.149, 12.706], [7.993, 0.663, 6.175], [10.472, 0.589, 6.559], [8.596, 8.468, 5.902], [9.718, 9.495, 14.293], [7.342, 5.698, 10.299], [9.773, 7.464, 6.458], [3.448, 8.718, 5.414], [9.188, 4.302, 8.587], [1.081, 1.63, 11.014], [3.411, 1.947, 7.072], [8.411, 5.007, 11.339], [0.634, 7.739, 5.568], [9.067, 10.157, 11.4], [2.069, 1.305, 7.73], [8.557, 2.46, 16.237], [2.028, 5.613, 10.752], [6.133, 0.288, 11.298], [0.791, 6.538, 11.323], [9.0, 8.982, 10.26], [2.666, 6.396, 6.366], [0.243, 10.16, 8.955], [5.747, 9.836, 10.03], [1.281, 2.418, 15.019], [7.754, 0.588, 11.217], [9.349, 5.873, 6.385], [5.168, 1.592, 10.933], [2.972, 5.434, 16.741], [0.867, 7.844, 10.281], [8.902, 1.745, 8.453], [3.41, 3.434, 10.428], [9.834, 4.478, 7.098], [4.682, 5.597, 10.655], [9.004, 0.879, 16.343], [0.359, 2.61, 9.945], [1.863, 9.152, 7.254], [10.144, 7.732, 8.034], [6.03, 9.548, 5.543], [9.42, 3.087, 6.293], [0.948, 4.583, 7.247], [9.185, 1.55, 6.853], [3.348, 5.159, 8.431], [5.989, 6.58, 10.427], [7.209, 9.273, 7.879], [2.166, 7.961, 6.139], [9.041, 9.314, 12.786], [10.3, 8.636, 9.364], [8.513, 3.432, 10.815], [1.078, 0.036, 7.615], [4.611, 9.432, 7.722], [5.838, 8.989, 8.677], [5.655, 7.423, 9.065], [-0.075, 3.13, 18.632], [7.638, 8.614, 19.697], [1.383, 4.802, 24.409], [5.846, 8.608, 16.004], [5.418, 5.128, 20.74], [3.822, 1.293, 24.459], [1.987, 0.612, 15.903], [5.613, 3.064, 18.068], [1.418, 3.056, 22.452], [7.689, 0.674, 20.034], [1.382, 1.302, 24.406], [6.635, 8.297, 24.41], [-0.166, 1.275, 20.84], [5.26, 4.796, 22.936], [0.012, 4.799, 22.934], [7.928, 6.545, 24.034], [8.453, 5.776, 20.244], [9.273, 10.048, 20.36], [4.993, 10.469, 18.51], [-0.245, 6.54, 19.824], [4.113, 4.675, 15.858], [3.825, 4.795, 24.46], [5.259, 1.294, 22.937], [9.073, 1.298, 24.462], [1.495, 4.638, 13.696], [1.42, 10.047, 22.452], [8.909, 10.814, 14.801], [9.076, 4.797, 24.459], [9.702, 3.145, 13.525], [10.126, 8.256, 20.886], [9.391, 3.05, 22.644], [2.938, 3.404, 19.682], [2.337, 9.428, 17.096], [7.926, 10.045, 24.035], [9.396, 10.05, 22.646], [4.143, 3.045, 22.646], [6.024, 10.066, 20.136], [0.625, 4.804, 20.639], [6.67, 6.548, 22.45], [9.394, 6.548, 22.64], [-0.129, 9.764, 18.746], [0.099, 3.286, 16.681], [6.492, 6.334, 18.326], [6.69, 6.691, 20.314], [7.925, 3.047, 24.036], [4.145, 10.044, 22.644], [6.671, 10.042, 22.453], [6.634, 4.799, 24.406], [1.384, 8.296, 24.403], [4.039, 1.799, 18.969], [1.421, 6.544, 22.447], [8.01, 3.888, 14.541], [8.017, 10.46, 17.177], [4.145, 6.545, 22.643], [0.009, 1.301, 22.936], [9.641, 4.735, 15.715], [2.27, 0.85, 19.579], [5.108, 1.314, 20.734], [1.746, 9.45, 18.972], [1.114, 2.764, 20.174], [9.076, 8.295, 24.456], [5.278, 8.216, 20.788], [0.012, 8.296, 22.931], [5.263, 8.294, 22.936], [2.676, 6.544, 24.032], [2.675, 3.047, 24.035], [3.825, 8.294, 24.46], [3.91, 8.482, 15.757], [2.676, 10.044, 24.034], [6.668, 3.046, 22.454], [6.632, 1.296, 24.406], [5.674, 4.866, 17.223], [1.057, 7.195, 12.747], [4.454, 4.414, 13.373], [1.834, 7.522, 19.539], [7.857, 5.146, 12.853], [3.506, 10.25, 14.869], [6.618, 8.152, 13.724], [0.502, 6.414, 14.994], [2.624, 6.874, 16.056], [3.116, 5.759, 20.377], [4.272, 7.709, 14.003], [7.643, 3.17, 20.047], [6.906, 5.221, 15.706], [5.78, 1.074, 15.956], [3.862, 5.709, 18.07], [6.36, 2.907, 14.232], [2.833, 9.223, 12.489], [8.008, 8.046, 17.337], [0.009, 0.444, 11.4]]}, "run_times": ["melt and quench of 2 cells with the learned potential PET-MAD, 64 runs (162 atoms): 1,986 to 5,332 s each on 4 vCPUs (AMD EPYC, Intel Xeon).", "r²SCAN relaxation, 128 runs (162 atoms): 138 to 1,000 s each on 16 vCPUs (AMD EPYC, Intel Xeon).", "HSE06 single point, 4 runs (162 atoms): 457 to 751 s each on 16 vCPUs (AMD EPYC)."]}